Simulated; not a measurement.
{"formula": "LiCl", "space_group": "P6_3mc", "property": "spin–orbit splittings at the band edges", "method": {"name": "r²SCAN with spin–orbit coupling", "program": "dft", "known_error": "In our tests on 11 semiconductors with no atom heavier than tellurium, r²SCAN's split-off energies were typically 5% under the measured ones (in Carrier and Wei, arXiv:cond-mat/0403409), while its gaps are usually too narrow, and its spin splittings have had only one test against measurement (Sakano et al., arXiv:1205.3005)."}, "notes": ["The bands, and so the gap, were made self-consistent with spin–orbit coupling, with no atom moved.", "The remaining notes are on the crystal's structure and ground state.", "The gap of a halide in r²SCAN is typically 25 to 35% too narrow, by our tests."], "values": {"r²SCAN_gap_without_the_coupling_eV": 6.68, "r²SCAN_gap_with_the_coupling_eV": 6.66, "valence_top_at": "Γ", "conduction_bottom_at": "Γ", "valence_split_off_energy_eV": 0.13, "valence_spin_splitting_meV": 0, "valence_spin_splitting_coefficient_α_eV_Å": "under 0.05", "conduction_spin_splitting_meV": 0, "conduction_spin_splitting_coefficient_α_eV_Å": "under 0.05"}, "measured": ["Measured on LiCl (Fm-3m): band gap 9.5 eV (approximate, exciton absorption not clearly separated, optical absorption).", "Measured on LiCl (rock-salt, Fm-3m): band gap 9.5 eV (approximate).", "Measured on LiCl (Fm-3m): optical gap 8.6 eV (lowest absorption peak)."], "structure": {"cell": {"a": 3.895, "c": 6.227}, "sites": [["Li", "2b", "1/3", "2/3", 0], ["Cl", "2b", "1/3", "2/3", 0.3811]], "relaxed_in": "r²SCAN", "starting_structure": "a calculated one from the Materials Cloud three-dimensional crystals database, as copied in the data set Massive Atomic Diversity"}, "ground_state": {"method": "r²SCAN", "program": "dft", "energy_above_hull_meV_per_atom": 0, "magnetic_order": "none"}, "notes_on_the_results": {"notes": ["Without the coupling, the valence edge at Γ has three levels within 85 meV. With it, the second pair of levels there lies 67 meV lower than the first, and the third 174 meV lower. That fits one threefold level which the crystal field has split, with a split-off energy of 126 meV, though the levels' orbitals weren't examined.", "Without the coupling, the conduction edge isn't a threefold level that lies clear of the other bands, so it gets no split-off energy.", "Spins at the valence edge: the band's two branches lie within 1 meV of each other. Near Γ they have no splitting that is linear in k, or one with a coefficient under 0.05 eV Å. The fit gives about 0.010, which is too small to be resolved here.", "Spins at the conduction edge: the band's two branches lie within 1 meV of each other. Near Γ they have no splitting that is linear in k, or one with a coefficient under 0.05 eV Å."]}, "run_times": {"this_property": ["r²SCAN+SOC single point with band energies (4 atoms, 144 k-points, with a search for the band edges over many further k-points): 12 s on 4 vCPUs (AMD EPYC)."]}}